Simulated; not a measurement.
{"material": "amorphous SiO₂/largely crystalline HfO₂ with an oxide layer of 75% P and 25% Dy", "family": "dipole layers between amorphous silica and largely crystalline hafnia", "design": {"dopant": "Dy", "codopant": "P", "share": 75}, "added_cations_1e14_per_cm2": {"Dy": 1.81, "P": 5.44}, "method": "Learned potentials made this structure. NEP89 quenched the two films, and PET-MAD relaxed them, and then, with every mass set to 25 u, melted the middle of the stack at 5000 K, held it at 3200 K for 4.5 ps, cooled it to 1400 K in 9 ps and then to 100 K, and relaxed it. r²SCAN in our DFT code at 500 eV (PAW, Γ point, dipole correction) then relaxed it for up to 12 steps, towards 0.12 eV/Å. Atoms tagged 0 stayed where the potentials put them, and those tagged 2 moved as one body. The undoped stacks' and crystalline oxides' values were calculated beforehand in our DFT code, with the same PAW files. A threshold shift is the vacuum step of a blank, which is the same stack with a layer of HfO₂, less this stack's. The learned potential is poor for open 4f shells, so it melted Y in place of Dy, and only the DFT relaxation tells the two apart. There Dy is trivalent, with its 4f electrons held in the core, so their levels are left out of the gap. In trials with P alone, no chain of bonds joined the silica to the hafnia in 3 of 16 cells. The shift of such a cell is that of two separate faces with the oxide between them, and not of a bonded gate stack.", "check_against_measurements": "This method missed its check: for six elements, differences between mean shifts were 0.32 V off, where 0.25 was allowed and predicting no change gives 0.44. That supports a large change's direction, and not its size. The other quantities are unchecked. Measured with Dy alone, in other stacks: about −0.25 V from a 1 nm cap, of which an unknown share reached the interface (Van Elshocht et al., Journal of Vacuum Science and Technology B 27, 209, 2009). No measured shift was compared for P.", "limits": "There is no silicon channel, gate metal or fixed charge, and the layer was put at the interface by hand. The potentials have no explicit long-range electrostatics. PET-MAD's energies favour large dipoles more than r²SCAN's do, so it probably exaggerates differences between layers. The slab's free faces can set its gap. The melt's height is fixed by an assumed volume for each oxide, which the added thickness mostly repeats.", "note": "This is one small glass. Its step scatters from glass to glass by 0.6 to 1.2 V, depending on the layer, so only the mean of many is a prediction. A state's shares are as our DFT code divides it among the atoms, and another division would give other shares.", "caution": "Some of these results are doubtful; see the notes after them.", "zero_of_the_shifts": "The blank only adds HfO₂ to HfO₂, which should shift nothing, yet its vacuum step lies 0.26 ± 0.05 V from that of the stack with no layer, for an unknown cause. So the zero of these shifts is unsure by about that much, and those from the blank were mostly more negative than the measured ones.", "threshold_shift_of_all_cells_V": {"mean": -0.463, "standard_error": 0.103, "cells": 126, "mean_from_the_stack_with_no_layer": -0.189}, "r2SCAN": {"vacuum_step_hafnia_less_silica_eV": -0.046, "slab_gap_eV": 4.002, "highest_filled_state_shares": {"O": 0.96, "Si": 0.0, "Hf": 0.04, "P": 0.0, "Dy": 0.0}, "lowest_empty_state_shares": {"O": 0.52, "Si": 0.02, "Hf": 0.41, "P": 0.03, "Dy": 0.02}, "threshold_shift_V": -1.656, "largest_force_left_eV_per_angstrom": 0.083, "dopants": {"Dy": {"effective_coordination_number": 4.8, "oxygen_bond_angstrom": 2.22, "share_of_its_oxygens_on_Si": 0.3, "share_of_its_oxygens_on_Hf": 0.3}, "P": {"effective_coordination_number": 3.91, "oxygen_bond_angstrom": 1.534, "share_of_its_oxygens_on_Si": 0.24, "share_of_its_oxygens_on_Hf": 0.43}}, "Si_O_Si_bridges": 43, "oxygens_on_one_Si": 10, "O_O_bonds": 0}, "structure_from_the_learned_potentials": {"cell_angstrom": [10.5, 10.5, 30.0], "elements": "O O O O O Si Si Si Si O Si Si O O O O O O O O Si Si O O Si Si O O O O Si O O Si Si O O Si O O Si Si Si Si O Si O O O O O O Si Si O O O Si O O O O O Si O O O O O Si O O Hf O Hf Hf Hf Hf O O O O O O O O O O O Hf O O O O O O O O O O O O O O Hf Hf Hf O O O O O Hf Hf Hf O O O O O Hf Hf Hf Hf Hf Hf O Hf O Hf Hf O O O O O Hf Hf O O Hf O O O O O P O O O Dy O O O O O O O O P O P O P O P O O P Dy", "tags": "01101001111001001110010101100011110000111111101110000111000000000011100122111121112121122122212112121221121221212121121212212222112211112122211211111111111111111111111111", "positions_angstrom": [[1.5, 6.109, 8.591], [1.498, 2.263, 12.418], [0.611, 10.099, 11.764], [9.453, 1.032, 5.264], [9.418, 6.328, 14.432], [4.208, 8.184, 6.269], [9.647, 2.476, 6.059], [8.729, 5.452, 13.284], [10.216, 6.21, 15.858], [3.8, 9.29, 10.441], [7.417, 4.018, 9.539], [3.072, 6.487, 8.458], [7.533, 4.379, 7.96], [9.841, 4.86, 12.283], [8.498, 3.562, 5.646], [2.8, 2.696, 7.583], [2.279, 1.64, 9.888], [0.966, 3.89, 10.413], [5.691, 7.519, 11.275], [9.347, 2.106, 7.622], [7.524, 4.675, 6.374], [10.05, 4.569, 10.695], [7.769, 8.031, 7.703], [3.428, 3.613, 11.264], [6.704, 9.218, 7.733], [0.14, 6.988, 8.966], [7.641, 6.347, 12.498], [3.265, 4.152, 5.499], [8.193, 6.123, 5.99], [9.105, 8.671, 5.463], [2.021, 2.807, 11.022], [5.51, 2.689, 12.523], [9.37, 0.341, 9.734], [6.346, 1.881, 11.421], [9.963, 10.041, 5.776], [0.976, 9.902, 5.256], [5.645, 8.907, 6.548], [2.952, 1.328, 8.448], [5.62, 0.498, 11.068], [8.517, 3.564, 16.199], [6.324, 6.066, 11.609], [4.14, 7.806, 10.957], [10.013, 9.688, 10.725], [4.36, 3.854, 12.571], [9.819, 5.942, 9.873], [2.338, 2.895, 6.027], [8.596, 9.51, 11.764], [3.556, 6.677, 9.999], [6.739, 5.306, 10.248], [3.351, 7.867, 7.622], [0.69, 3.065, 5.894], [9.98, 10.101, 7.398], [4.397, 5.188, 6.137], [4.963, 10.233, 9.828], [5.962, 9.174, 9.152], [5.181, 5.252, 12.414], [5.934, 4.643, 5.934], [2.359, 10.478, 5.871], [3.961, 5.355, 7.706], [3.424, 9.337, 5.449], [2.252, 0.192, 7.503], [2.692, 1.472, 5.277], [4.458, 0.77, 8.712], [8.807, 7.499, 6.596], [10.143, 7.243, 7.459], [4.354, 6.725, 5.522], [10.491, 8.379, 9.84], [8.851, 3.631, 10.17], [6.565, 2.702, 10.035], [9.003, 0.622, 8.179], [7.481, 0.161, 7.75], [0.558, 7.682, 15.935], [3.979, 5.018, 24.315], [5.129, 3.268, 24.74], [5.453, 8.346, 20.571], [5.555, 1.957, 17.072], [2.356, 3.749, 15.537], [1.91, 1.067, 17.408], [10.379, 3.277, 24.744], [2.247, 1.826, 19.587], [5.402, 5.979, 18.432], [0.206, 3.23, 21.107], [2.687, 3.275, 24.691], [6.449, 3.363, 18.221], [5.45, 5.019, 22.926], [8.775, 1.19, 19.728], [3.552, 2.109, 16.918], [5.448, 8.52, 22.923], [10.376, 10.276, 24.739], [3.888, 1.533, 20.605], [7.934, 10.275, 24.689], [7.976, 8.524, 22.732], [5.45, 1.522, 22.921], [2.86, 7.798, 17.014], [2.684, 10.272, 24.686], [0.998, 10.339, 21.09], [1.364, 1.999, 15.555], [2.728, 1.527, 22.731], [7.398, 1.024, 17.439], [2.726, 8.526, 22.727], [6.201, 3.024, 15.429], [5.126, 10.271, 24.736], [5.124, 6.769, 24.738], [6.9, 8.609, 15.771], [3.386, 6.216, 18.172], [1.314, 10.277, 23.213], [0.264, 1.469, 20.216], [7.977, 5.023, 22.734], [10.375, 6.773, 24.74], [3.506, 3.875, 13.939], [7.932, 6.777, 24.689], [6.49, 10.106, 21.113], [6.568, 3.271, 23.214], [7.058, 0.17, 19.318], [1.318, 3.277, 23.215], [3.915, 10.004, 20.803], [3.336, 4.78, 16.891], [7.979, 1.526, 22.733], [6.625, 8.733, 18.892], [7.936, 3.274, 24.691], [5.933, 4.504, 19.852], [3.977, 8.52, 24.312], [9.227, 8.524, 24.317], [9.103, 4.418, 21.025], [6.564, 6.771, 23.215], [9.23, 5.023, 24.318], [2.683, 6.776, 24.682], [3.982, 1.521, 24.315], [6.263, 6.579, 21.008], [8.673, 2.581, 17.952], [6.565, 10.272, 23.214], [0.199, 8.526, 22.927], [0.125, 1.824, 18.115], [7.176, 3.554, 21.07], [2.206, 9.987, 18.515], [3.755, 7.634, 19.711], [9.231, 1.526, 24.318], [2.237, 8.972, 20.208], [0.2, 1.53, 22.928], [2.728, 5.021, 22.729], [1.313, 6.775, 23.211], [8.81, 4.106, 19.119], [5.26, 1.098, 19.056], [0.198, 5.025, 22.925], [7.73, 1.36, 12.193], [3.103, 10.146, 13.445], [1.902, 8.376, 15.996], [9.281, 0.329, 13.862], [1.492, 7.032, 21.082], [0.81, 5.03, 15.706], [1.043, 0.651, 13.625], [1.534, 5.703, 18.99], [7.868, 4.187, 13.922], [1.72, 9.88, 15.937], [9.186, 6.379, 17.058], [5.487, 0.233, 15.589], [2.593, 7.949, 14.616], [0.588, 8.022, 19.104], [3.419, 7.779, 12.448], [7.306, 4.08, 15.388], [6.924, 9.944, 13.599], [3.52, 8.745, 13.632], [6.802, 5.435, 15.818], [8.217, 0.037, 12.86], [4.973, 8.63, 14.231], [6.121, 9.558, 14.92], [9.805, 6.164, 20.298], [4.427, 3.484, 20.443], [0.658, 6.683, 19.819], [7.17, 6.996, 17.311]]}, "structure_after_r2SCAN": {"cell_angstrom": [10.5, 10.5, 30.0], "elements": "O O O O O Si Si Si Si O Si Si O O O O O O O O Si Si O O Si Si O O O O Si O O Si Si O O Si O O Si Si Si Si O Si O O O O O O Si Si O O O Si O O O O O Si O O O O O Si O O Hf O Hf Hf Hf Hf O O O O O O O O O O O Hf O O O O O O O O O O O O O O Hf Hf Hf O O O O O Hf Hf Hf O O O O O Hf Hf Hf Hf Hf Hf O Hf O Hf Hf O O O O O Hf Hf O O Hf O O O O O P O O O Dy O O O O O O O O P O P O P O P O O P Dy", "tags": "01101001111001001110010101100011110000111111101110000111000000000011100122111121112121122122212112121221121221212121121212212222112211112122211211111111111111111111111111", "positions_angstrom": [[1.5, 6.109, 8.591], [1.488, 2.23, 12.395], [0.655, 10.067, 11.691], [9.453, 1.032, 5.264], [9.545, 6.104, 14.433], [4.208, 8.184, 6.269], [9.647, 2.476, 6.059], [8.815, 5.311, 13.253], [10.362, 5.933, 15.848], [3.822, 9.22, 10.41], [7.462, 3.945, 9.526], [3.072, 6.487, 8.458], [7.533, 4.379, 7.96], [9.925, 4.83, 12.196], [8.498, 3.562, 5.646], [2.8, 2.696, 7.583], [2.276, 1.593, 9.884], [1.027, 3.86, 10.346], [5.762, 7.453, 11.241], [9.347, 2.106, 7.622], [7.524, 4.675, 6.374], [10.1, 4.517, 10.624], [7.769, 8.031, 7.703], [3.472, 3.536, 11.23], [6.704, 9.218, 7.733], [0.135, 6.963, 8.956], [7.681, 6.235, 12.551], [3.265, 4.152, 5.499], [8.193, 6.123, 5.99], [9.105, 8.671, 5.463], [2.042, 2.769, 11.011], [5.631, 2.688, 12.437], [9.373, 0.323, 9.724], [6.412, 1.801, 11.37], [9.963, 10.041, 5.776], [0.976, 9.902, 5.256], [5.645, 8.907, 6.548], [2.952, 1.328, 8.448], [5.596, 0.457, 11.066], [8.727, 3.273, 16.03], [6.374, 5.997, 11.634], [4.21, 7.742, 10.919], [10.034, 9.652, 10.686], [4.429, 3.789, 12.517], [9.811, 5.883, 9.806], [2.338, 2.895, 6.027], [8.646, 9.4, 11.705], [3.614, 6.617, 9.97], [6.785, 5.193, 10.294], [3.351, 7.867, 7.622], [0.69, 3.065, 5.894], [9.98, 10.101, 7.398], [4.397, 5.188, 6.137], [4.949, 10.208, 9.815], [5.971, 9.164, 9.149], [5.179, 5.228, 12.401], [5.934, 4.643, 5.934], [2.359, 10.478, 5.871], [3.961, 5.355, 7.706], [3.424, 9.337, 5.449], [2.252, 0.192, 7.503], [2.692, 1.472, 5.277], [4.458, 0.77, 8.712], [8.807, 7.499, 6.596], [10.143, 7.243, 7.459], [4.354, 6.725, 5.522], [10.491, 8.342, 9.814], [8.912, 3.557, 10.117], [6.657, 2.578, 9.958], [9.003, 0.622, 8.179], [7.481, 0.161, 7.75], [0.692, 7.405, 15.943], [4.274, 4.736, 24.143], [5.424, 2.985, 24.568], [5.725, 8.07, 20.436], [5.744, 1.717, 16.979], [2.528, 3.501, 15.501], [2.138, 0.798, 17.326], [10.674, 2.995, 24.572], [2.458, 1.56, 19.474], [5.624, 5.693, 18.288], [0.436, 2.952, 20.948], [2.982, 2.993, 24.519], [6.694, 3.103, 18.09], [5.745, 4.736, 22.754], [8.995, 0.891, 19.56], [3.732, 1.9, 16.795], [5.744, 8.238, 22.752], [10.671, 9.994, 24.567], [4.122, 1.246, 20.467], [8.229, 9.992, 24.518], [8.271, 8.242, 22.56], [5.745, 1.239, 22.749], [3.064, 7.52, 16.875], [2.98, 9.99, 24.515], [1.26, 10.049, 20.931], [1.532, 1.752, 15.48], [3.024, 1.245, 22.56], [7.601, 0.773, 17.268], [3.022, 8.243, 22.555], [6.408, 2.715, 15.282], [5.421, 9.988, 24.565], [5.419, 6.486, 24.567], [6.982, 8.32, 15.598], [3.615, 5.96, 18.058], [1.61, 9.994, 23.042], [0.475, 1.177, 20.104], [8.273, 4.74, 22.562], [10.67, 6.491, 24.568], [3.609, 3.712, 13.885], [8.228, 6.495, 24.518], [6.774, 9.829, 20.934], [6.863, 2.989, 23.042], [7.294, -0.136, 19.126], [1.613, 2.995, 23.044], [4.196, 9.723, 20.68], [3.567, 4.534, 16.784], [8.274, 1.244, 22.561], [6.84, 8.437, 18.72], [8.231, 2.992, 24.519], [6.173, 4.241, 19.734], [4.272, 8.238, 24.14], [9.522, 8.241, 24.146], [9.377, 4.169, 20.846], [6.859, 6.488, 23.043], [9.526, 4.741, 24.146], [2.978, 6.493, 24.511], [4.277, 1.238, 24.143], [6.543, 6.293, 20.834], [8.912, 2.293, 17.801], [6.861, 9.99, 23.042], [0.494, 8.243, 22.756], [0.348, 1.517, 17.997], [7.449, 3.293, 20.896], [2.571, 9.724, 18.4], [4.028, 7.349, 19.587], [9.526, 1.244, 24.147], [2.526, 8.694, 20.08], [0.496, 1.247, 22.756], [3.023, 4.738, 22.558], [1.608, 6.492, 23.039], [9.091, 3.815, 18.953], [5.491, 0.815, 18.904], [0.494, 4.742, 22.754], [7.769, 1.226, 12.141], [3.125, 10.001, 13.424], [2.019, 8.121, 15.959], [9.322, 0.203, 13.811], [1.75, 6.756, 20.913], [0.964, 4.771, 15.678], [1.089, 0.566, 13.582], [1.761, 5.418, 18.837], [8.033, 3.954, 13.778], [1.807, 9.618, 15.924], [9.335, 6.072, 17.05], [5.575, -0.031, 15.544], [2.625, 7.756, 14.518], [0.874, 7.76, 18.927], [3.439, 7.667, 12.365], [7.495, 3.785, 15.254], [6.975, 9.777, 13.515], [3.541, 8.595, 13.577], [6.978, 5.132, 15.691], [8.256, -0.091, 12.815], [5.012, 8.453, 14.119], [6.188, 9.317, 14.829], [10.052, 5.931, 20.132], [4.684, 3.184, 20.292], [0.911, 6.427, 19.654], [7.316, 6.722, 17.164]]}, "notes_on_the_results": {"known_limit": "Where our DFT code holds a lanthanide's 4f shell in the core, it uses pslibrary's PAW files with an added f projector. That projector was set by agreement with VASP, so a repeat in VASP isn't wholly independent. "}, "run_times": ["melt and quench of 2 cells with the learned potential PET-MAD, 64 runs (170 atoms): 3,767 to 6,128 s each on 4 vCPUs (AMD EPYC).", "r²SCAN relaxation in our DFT code, 128 runs (170 atoms): 126 to 942 s each on 16 vCPUs (AMD EPYC, Intel Xeon).", "HSE06 single point in our DFT code, 4 runs (170 atoms): 458 to 932 s each on 16 vCPUs (AMD EPYC, Intel Xeon)."]}